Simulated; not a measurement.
{"series": "A free film of ZrO2, 6 layers of cations thick, with 4 in each, at its crystal's own lattice, doped with 1 × (1 Zn for Zr and 1 O vacancy) in the cell", "what_changes": "the phase and its face", "about": "These values are gathered from the members' own records, and the series may have further members that aren't given here. A pair of members is compared in the methods that have both. The methods disagree on it if two put it in opposite orders, each by more than any stated margin, and it's otherwise too close to tell if one is within that margin. Signs are counted likewise. A percentage is null where the mean size is within the margin. Agreement between methods doesn't show that they're right.", "quantities": [{"quantity": "the segregation energy from the middle to the top layer, in eV for each atom of the first-named dopant", "methods_and_checks": ["Single points, in VASP unless another code is named, on r²SCAN+rVV10 structures that the learned potential PET-MAD searched, at 0 K with static nuclei. One-shot HSE06 is HSE06's energy and levels on r²SCAN+rVV10's orbitals, without self-consistency. Each member is in the lowest form that was found to keep its phase and its dopants' depth, and their sites in those needn't be alike. r²SCAN+rVV10's segregation energies, against 4 estimated from annealed surfaces (Y in ZrO2 and Al2O3, Ca in MgO and Mg in Al2O3): 143% off on average (our mark is 50%), and 3 are too large in size; 4 of 4 have the right sign. This missed our marks. Their trends across dopants, and the solution energies, are unchecked. A search with twice the effort, from another seed, found a lower form, by over 0.05 eV a cell, in 3 of 35 of the dopants' depths that keep their phase. The largest gain was 1.05 eV a cell, or 70% of their mean solution energy."], "members": [{"member": "monoclinic (P2₁/c), (-111)", "r²SCAN+rVV10": -1.847, "r²SCAN": -1.724, "PBEsol": -1.708, "LDA": -1.914, "one-shot HSE06": -1.73}, {"member": "monoclinic (P2₁/c), (001)", "note": "Its record lists doubts.", "r²SCAN+rVV10": -1.738, "r²SCAN": -1.711, "PBEsol": -1.63, "LDA": -1.769, "one-shot HSE06": -1.733}, {"member": "polar orthorhombic (Pca2₁), (001), with 2 × (OH⁻ added on the polarisation's positive face and H⁺ added on its negative one)", "note": "Its record lists doubts. With the dopants in the middle, the bonds of a face's layer change by 0.50 Å, though the film passes our mark, so the values that count from it include that rearrangement. Its top is the polarisation's negative face.", "r²SCAN+rVV10": -0.918, "r²SCAN": -0.739, "PBEsol": -0.815, "LDA": -1.162, "one-shot HSE06": -0.72}, {"member": "polar orthorhombic (Pca2₁), (100)", "note": "Its record lists doubts. With the dopants in the middle, the bonds of a face's layer change by 0.31 Å, though the film passes our mark, so the values that count from it include that rearrangement.", "r²SCAN+rVV10": -1.686, "r²SCAN": -1.575, "PBEsol": -1.611, "LDA": -1.857, "one-shot HSE06": -1.606}, {"member": "tetragonal (P4₂/nmc), (101)", "note": "Its record lists doubts. With the dopants in the middle, the bonds of a face's layer change by 0.38 Å, though the film passes our mark, so the values that count from it include that rearrangement.", "r²SCAN+rVV10": -1.338, "r²SCAN": -1.301, "PBEsol": -1.291, "LDA": -1.398, "one-shot HSE06": -1.324}], "agreement": {"margin": 0.03, "all methods": {"on_each_member's_sign": {"agree": 5, "disagree": 0}, "on_each_pair's_order": {"agree": 8, "disagree": 1, "too_close_to_tell": 1}}, "r²SCAN against r²SCAN+rVV10": {"on_each_member's_sign": {"agree": 5, "disagree": 0}, "on_each_pair's_order": {"agree": 9, "disagree": 0, "too_close_to_tell": 1}, "mean_difference": 0.0954, "mean_absolute_difference_as_percent_of_the_mean_size": 6.3, "mean_absolute_difference_in_changes_between_members_as_percent_of_their_mean_size": 17.3}, "PBEsol against r²SCAN+rVV10": {"on_each_member's_sign": {"agree": 5, "disagree": 0}, "on_each_pair's_order": {"agree": 9, "disagree": 0, "too_close_to_tell": 1}, "mean_difference": 0.0944, "mean_absolute_difference_as_percent_of_the_mean_size": 6.3, "mean_absolute_difference_in_changes_between_members_as_percent_of_their_mean_size": 9.6}, "LDA against r²SCAN+rVV10": {"on_each_member's_sign": {"agree": 5, "disagree": 0}, "on_each_pair's_order": {"agree": 9, "disagree": 1}, "mean_difference": -0.115, "mean_absolute_difference_as_percent_of_the_mean_size": 7.6, "mean_absolute_difference_in_changes_between_members_as_percent_of_their_mean_size": 23.8}, "one-shot HSE06 against r²SCAN+rVV10": {"on_each_member's_sign": {"agree": 5, "disagree": 0}, "on_each_pair's_order": {"agree": 9, "disagree": 0, "too_close_to_tell": 1}, "mean_difference": 0.0828, "mean_absolute_difference_as_percent_of_the_mean_size": 5.5, "mean_absolute_difference_in_changes_between_members_as_percent_of_their_mean_size": 21.7}}}, {"quantity": "the segregation energy from the middle to the second layer, in eV for each atom of the first-named dopant", "methods_and_checks": ["Single points, in VASP unless another code is named, on r²SCAN+rVV10 structures that the learned potential PET-MAD searched, at 0 K with static nuclei. One-shot HSE06 is HSE06's energy and levels on r²SCAN+rVV10's orbitals, without self-consistency. Each member is in the lowest form that was found to keep its phase and its dopants' depth, and their sites in those needn't be alike. r²SCAN+rVV10's segregation energies, against 4 estimated from annealed surfaces (Y in ZrO2 and Al2O3, Ca in MgO and Mg in Al2O3): 143% off on average (our mark is 50%), and 3 are too large in size; 4 of 4 have the right sign. This missed our marks. Their trends across dopants, and the solution energies, are unchecked. A search with twice the effort, from another seed, found a lower form, by over 0.05 eV a cell, in 3 of 35 of the dopants' depths that keep their phase. The largest gain was 1.05 eV a cell, or 70% of their mean solution energy."], "members": [{"member": "monoclinic (P2₁/c), (-111)", "r²SCAN+rVV10": -0.638, "r²SCAN": -0.518, "PBEsol": -0.475, "LDA": -0.605, "one-shot HSE06": -0.459}, {"member": "monoclinic (P2₁/c), (001)", "note": "Its record lists doubts.", "r²SCAN+rVV10": -0.558, "r²SCAN": -0.597, "PBEsol": -0.561, "LDA": -0.548, "one-shot HSE06": -0.681}, {"member": "polar orthorhombic (Pca2₁), (100)", "note": "Its record lists doubts. With the dopants in the middle, the bonds of a face's layer change by 0.31 Å, though the film passes our mark, so the values that count from it include that rearrangement.", "r²SCAN+rVV10": -0.668, "r²SCAN": -0.632, "PBEsol": -0.736, "LDA": -0.876, "one-shot HSE06": -0.758}, {"member": "tetragonal (P4₂/nmc), (101)", "note": "Its record lists doubts. With the dopants in the middle, the bonds of a face's layer change by 0.38 Å, though the film passes our mark, so the values that count from it include that rearrangement.", "r²SCAN+rVV10": -1.097, "r²SCAN": -1.078, "PBEsol": -1.047, "LDA": -1.115, "one-shot HSE06": -1.107}], "agreement": {"margin": 0.03, "all methods": {"on_each_member's_sign": {"agree": 4, "disagree": 0}, "on_each_pair's_order": {"agree": 4, "disagree": 1, "too_close_to_tell": 1}}, "r²SCAN against r²SCAN+rVV10": {"on_each_member's_sign": {"agree": 4, "disagree": 0}, "on_each_pair's_order": {"agree": 4, "disagree": 1, "too_close_to_tell": 1}, "mean_difference": 0.034, "mean_absolute_difference_as_percent_of_the_mean_size": 7.2, "mean_absolute_difference_in_changes_between_members_as_percent_of_their_mean_size": 30.0}, "PBEsol against r²SCAN+rVV10": {"on_each_member's_sign": {"agree": 4, "disagree": 0}, "on_each_pair's_order": {"agree": 4, "disagree": 1, "too_close_to_tell": 1}, "mean_difference": 0.0355, "mean_absolute_difference_as_percent_of_the_mean_size": 9.6, "mean_absolute_difference_in_changes_between_members_as_percent_of_their_mean_size": 45.3}, "LDA against r²SCAN+rVV10": {"on_each_member's_sign": {"agree": 4, "disagree": 0}, "on_each_pair's_order": {"agree": 5, "disagree": 0, "too_close_to_tell": 1}, "mean_difference": -0.0457, "mean_absolute_difference_as_percent_of_the_mean_size": 9.1, "mean_absolute_difference_in_changes_between_members_as_percent_of_their_mean_size": 45.6}, "one-shot HSE06 against r²SCAN+rVV10": {"on_each_member's_sign": {"agree": 4, "disagree": 0}, "on_each_pair's_order": {"agree": 4, "disagree": 1, "too_close_to_tell": 1}, "mean_difference": -0.011, "mean_absolute_difference_as_percent_of_the_mean_size": 13.6, "mean_absolute_difference_in_changes_between_members_as_percent_of_their_mean_size": 59.9}}}, {"quantity": "the segregation energy from the second to the top layer, in eV for each atom of the first-named dopant", "methods_and_checks": ["Single points, in VASP unless another code is named, on r²SCAN+rVV10 structures that the learned potential PET-MAD searched, at 0 K with static nuclei. One-shot HSE06 is HSE06's energy and levels on r²SCAN+rVV10's orbitals, without self-consistency. Each member is in the lowest form that was found to keep its phase and its dopants' depth, and their sites in those needn't be alike. r²SCAN+rVV10's segregation energies, against 4 estimated from annealed surfaces (Y in ZrO2 and Al2O3, Ca in MgO and Mg in Al2O3): 143% off on average (our mark is 50%), and 3 are too large in size; 4 of 4 have the right sign. This missed our marks. Their trends across dopants, and the solution energies, are unchecked. A search with twice the effort, from another seed, found a lower form, by over 0.05 eV a cell, in 3 of 35 of the dopants' depths that keep their phase. The largest gain was 1.05 eV a cell, or 70% of their mean solution energy."], "members": [{"member": "monoclinic (P2₁/c), (-111)", "r²SCAN+rVV10": -1.209, "r²SCAN": -1.206, "PBEsol": -1.233, "LDA": -1.308, "one-shot HSE06": -1.271}, {"member": "monoclinic (P2₁/c), (001)", "note": "Its record lists doubts.", "r²SCAN+rVV10": -1.18, "r²SCAN": -1.114, "PBEsol": -1.069, "LDA": -1.221, "one-shot HSE06": -1.052}, {"member": "polar orthorhombic (Pca2₁), (100)", "note": "Its record lists doubts. With the dopants in the middle, the bonds of a face's layer change by 0.31 Å, though the film passes our mark, so the values that count from it include that rearrangement.", "r²SCAN+rVV10": -1.018, "r²SCAN": -0.943, "PBEsol": -0.875, "LDA": -0.981, "one-shot HSE06": -0.848}, {"member": "tetragonal (P4₂/nmc), (101)", "note": "Its record lists doubts. With the dopants in the middle, the bonds of a face's layer change by 0.38 Å, though the film passes our mark, so the values that count from it include that rearrangement.", "r²SCAN+rVV10": -0.241, "r²SCAN": -0.223, "PBEsol": -0.244, "LDA": -0.283, "one-shot HSE06": -0.217}], "agreement": {"margin": 0.03, "all methods": {"on_each_member's_sign": {"agree": 4, "disagree": 0}, "on_each_pair's_order": {"agree": 5, "disagree": 0, "too_close_to_tell": 1}}, "r²SCAN against r²SCAN+rVV10": {"on_each_member's_sign": {"agree": 4, "disagree": 0}, "on_each_pair's_order": {"agree": 5, "disagree": 0, "too_close_to_tell": 1}, "mean_difference": 0.0405, "mean_absolute_difference_as_percent_of_the_mean_size": 4.4, "mean_absolute_difference_in_changes_between_members_as_percent_of_their_mean_size": 8.6}, "PBEsol against r²SCAN+rVV10": {"on_each_member's_sign": {"agree": 4, "disagree": 0}, "on_each_pair's_order": {"agree": 5, "disagree": 0, "too_close_to_tell": 1}, "mean_difference": 0.0567, "mean_absolute_difference_as_percent_of_the_mean_size": 7.7, "mean_absolute_difference_in_changes_between_members_as_percent_of_their_mean_size": 20.1}, "LDA against r²SCAN+rVV10": {"on_each_member's_sign": {"agree": 4, "disagree": 0}, "on_each_pair's_order": {"agree": 5, "disagree": 0, "too_close_to_tell": 1}, "mean_difference": -0.0363, "mean_absolute_difference_as_percent_of_the_mean_size": 6.0, "mean_absolute_difference_in_changes_between_members_as_percent_of_their_mean_size": 13.3}, "one-shot HSE06 against r²SCAN+rVV10": {"on_each_member's_sign": {"agree": 4, "disagree": 0}, "on_each_pair's_order": {"agree": 5, "disagree": 0, "too_close_to_tell": 1}, "mean_difference": 0.065, "mean_absolute_difference_as_percent_of_the_mean_size": 10.5, "mean_absolute_difference_in_changes_between_members_as_percent_of_their_mean_size": 26.1}}}, {"quantity": "the solution energy in the middle, against the dopants' and the host's own compounds, in eV for each atom of the first-named dopant", "methods_and_checks": ["Single points, in VASP unless another code is named, on r²SCAN+rVV10 structures that the learned potential PET-MAD searched, at 0 K with static nuclei. One-shot HSE06 is HSE06's energy and levels on r²SCAN+rVV10's orbitals, without self-consistency. Each member is in the lowest form that was found to keep its phase and its dopants' depth, and their sites in those needn't be alike. r²SCAN+rVV10's segregation energies, against 4 estimated from annealed surfaces (Y in ZrO2 and Al2O3, Ca in MgO and Mg in Al2O3): 143% off on average (our mark is 50%), and 3 are too large in size; 4 of 4 have the right sign. This missed our marks. Their trends across dopants, and the solution energies, are unchecked. A search with twice the effort, from another seed, found a lower form, by over 0.05 eV a cell, in 3 of 35 of the dopants' depths that keep their phase. The largest gain was 1.05 eV a cell, or 70% of their mean solution energy."], "members": [{"member": "monoclinic (P2₁/c), (-111)", "r²SCAN+rVV10": 2.262, "r²SCAN": 2.136, "PBEsol": 2.096, "LDA": 2.332, "one-shot HSE06": 2.06}, {"member": "monoclinic (P2₁/c), (001)", "note": "Its record lists doubts.", "r²SCAN+rVV10": 1.607, "r²SCAN": 1.608, "PBEsol": 1.537, "LDA": 1.588, "one-shot HSE06": 1.637}, {"member": "polar orthorhombic (Pca2₁), (001), with 2 × (OH⁻ added on the polarisation's positive face and H⁺ added on its negative one)", "note": "Its record lists doubts. With the dopants in the middle, the bonds of a face's layer change by 0.50 Å, though the film passes our mark, so the values that count from it include that rearrangement. Its top is the polarisation's negative face.", "r²SCAN+rVV10": 0.866, "r²SCAN": 0.712, "PBEsol": 0.687, "LDA": 0.927, "one-shot HSE06": 0.591}, {"member": "polar orthorhombic (Pca2₁), (100)", "note": "Its record lists doubts. With the dopants in the middle, the bonds of a face's layer change by 0.31 Å, though the film passes our mark, so the values that count from it include that rearrangement.", "r²SCAN+rVV10": 1.754, "r²SCAN": 1.669, "PBEsol": 1.546, "LDA": 1.659, "one-shot HSE06": 1.612}, {"member": "tetragonal (P4₂/nmc), (101)", "note": "Its record lists doubts. With the dopants in the middle, the bonds of a face's layer change by 0.38 Å, though the film passes our mark, so the values that count from it include that rearrangement.", "r²SCAN+rVV10": 1.778, "r²SCAN": 1.645, "PBEsol": 1.636, "LDA": 1.928, "one-shot HSE06": 1.544}], "agreement": {"margin": 0.03, "all methods": {"on_each_member's_sign": {"agree": 5, "disagree": 0}, "on_each_pair's_order": {"agree": 7, "disagree": 2, "too_close_to_tell": 1}}, "r²SCAN against r²SCAN+rVV10": {"on_each_member's_sign": {"agree": 5, "disagree": 0}, "on_each_pair's_order": {"agree": 9, "disagree": 0, "too_close_to_tell": 1}, "mean_difference": -0.0994, "mean_absolute_difference_as_percent_of_the_mean_size": 6.0, "mean_absolute_difference_in_changes_between_members_as_percent_of_their_mean_size": 12.1}, "PBEsol against r²SCAN+rVV10": {"on_each_member's_sign": {"agree": 5, "disagree": 0}, "on_each_pair's_order": {"agree": 8, "disagree": 0, "too_close_to_tell": 2}, "mean_difference": -0.153, "mean_absolute_difference_as_percent_of_the_mean_size": 9.3, "mean_absolute_difference_in_changes_between_members_as_percent_of_their_mean_size": 10.6}, "LDA against r²SCAN+rVV10": {"on_each_member's_sign": {"agree": 5, "disagree": 0}, "on_each_pair's_order": {"agree": 9, "disagree": 0, "too_close_to_tell": 1}, "mean_difference": 0.0334, "mean_absolute_difference_as_percent_of_the_mean_size": 4.8, "mean_absolute_difference_in_changes_between_members_as_percent_of_their_mean_size": 19.5}, "one-shot HSE06 against r²SCAN+rVV10": {"on_each_member's_sign": {"agree": 5, "disagree": 0}, "on_each_pair's_order": {"agree": 7, "disagree": 1, "too_close_to_tell": 2}, "mean_difference": -0.165, "mean_absolute_difference_as_percent_of_the_mean_size": 10.7, "mean_absolute_difference_in_changes_between_members_as_percent_of_their_mean_size": 23.7}}}, {"quantity": "the solution energy in the top layer, against the dopants' and the host's own compounds, in eV for each atom of the first-named dopant", "methods_and_checks": ["Single points, in VASP unless another code is named, on r²SCAN+rVV10 structures that the learned potential PET-MAD searched, at 0 K with static nuclei. One-shot HSE06 is HSE06's energy and levels on r²SCAN+rVV10's orbitals, without self-consistency. Each member is in the lowest form that was found to keep its phase and its dopants' depth, and their sites in those needn't be alike. r²SCAN+rVV10's segregation energies, against 4 estimated from annealed surfaces (Y in ZrO2 and Al2O3, Ca in MgO and Mg in Al2O3): 143% off on average (our mark is 50%), and 3 are too large in size; 4 of 4 have the right sign. This missed our marks. Their trends across dopants, and the solution energies, are unchecked. A search with twice the effort, from another seed, found a lower form, by over 0.05 eV a cell, in 3 of 35 of the dopants' depths that keep their phase. The largest gain was 1.05 eV a cell, or 70% of their mean solution energy."], "members": [{"member": "monoclinic (P2₁/c), (-111)", "r²SCAN+rVV10": 0.415, "r²SCAN": 0.411, "PBEsol": 0.388, "LDA": 0.418, "one-shot HSE06": 0.331}, {"member": "monoclinic (P2₁/c), (001)", "note": "Its record lists doubts.", "r²SCAN+rVV10": -0.131, "r²SCAN": -0.103, "PBEsol": -0.093, "LDA": -0.181, "one-shot HSE06": -0.096}, {"member": "polar orthorhombic (Pca2₁), (001), with 2 × (OH⁻ added on the polarisation's positive face and H⁺ added on its negative one)", "note": "Its record lists doubts. With the dopants in the middle, the bonds of a face's layer change by 0.50 Å, though the film passes our mark, so the values that count from it include that rearrangement. Its top is the polarisation's negative face.", "r²SCAN+rVV10": -0.052, "r²SCAN": -0.028, "PBEsol": -0.128, "LDA": -0.235, "one-shot HSE06": -0.129}, {"member": "polar orthorhombic (Pca2₁), (100)", "note": "Its record lists doubts. With the dopants in the middle, the bonds of a face's layer change by 0.31 Å, though the film passes our mark, so the values that count from it include that rearrangement.", "r²SCAN+rVV10": 0.068, "r²SCAN": 0.094, "PBEsol": -0.065, "LDA": -0.198, "one-shot HSE06": 0.006}, {"member": "tetragonal (P4₂/nmc), (101)", "note": "Its record lists doubts. With the dopants in the middle, the bonds of a face's layer change by 0.38 Å, though the film passes our mark, so the values that count from it include that rearrangement.", "r²SCAN+rVV10": 0.44, "r²SCAN": 0.344, "PBEsol": 0.344, "LDA": 0.529, "one-shot HSE06": 0.22}], "agreement": {"margin": 0.03, "all methods": {"on_each_member's_sign": {"agree": 3, "disagree": 1, "too_close_to_tell": 1}, "on_each_pair's_order": {"agree": 7, "disagree": 2, "too_close_to_tell": 1}}, "r²SCAN against r²SCAN+rVV10": {"on_each_member's_sign": {"agree": 4, "disagree": 0, "too_close_to_tell": 1}, "on_each_pair's_order": {"agree": 9, "disagree": 0, "too_close_to_tell": 1}, "mean_difference": -0.0044, "mean_absolute_difference_as_percent_of_the_mean_size": 16.1, "mean_absolute_difference_in_changes_between_members_as_percent_of_their_mean_size": 17.3}, "PBEsol against r²SCAN+rVV10": {"on_each_member's_sign": {"agree": 4, "disagree": 1}, "on_each_pair's_order": {"agree": 7, "disagree": 1, "too_close_to_tell": 2}, "mean_difference": -0.0588, "mean_absolute_difference_as_percent_of_the_mean_size": 33.5, "mean_absolute_difference_in_changes_between_members_as_percent_of_their_mean_size": 25.5}, "LDA against r²SCAN+rVV10": {"on_each_member's_sign": {"agree": 4, "disagree": 1}, "on_each_pair's_order": {"agree": 7, "disagree": 1, "too_close_to_tell": 2}, "mean_difference": -0.0814, "mean_absolute_difference_as_percent_of_the_mean_size": 53.4, "mean_absolute_difference_in_changes_between_members_as_percent_of_their_mean_size": 55.7}, "one-shot HSE06 against r²SCAN+rVV10": {"on_each_member's_sign": {"agree": 4, "disagree": 0, "too_close_to_tell": 1}, "on_each_pair's_order": {"agree": 8, "disagree": 1, "too_close_to_tell": 1}, "mean_difference": -0.0816, "mean_absolute_difference_as_percent_of_the_mean_size": 43.2, "mean_absolute_difference_in_changes_between_members_as_percent_of_their_mean_size": 33.1}}}, {"quantity": "the change in the top's vacuum level over the bottom's, with the dopants in the top layer, in eV", "methods_and_checks": [{"for": ["monoclinic (P2₁/c), (-111)", "monoclinic (P2₁/c), (001)", "polar orthorhombic (Pca2₁), (100)", "tetragonal (P4₂/nmc), (101)"], "about": "Single points, in VASP unless another code is named, on r²SCAN+rVV10 structures that the learned potential PET-MAD searched, at 0 K with static nuclei. One-shot HSE06 is HSE06's energy and levels on r²SCAN+rVV10's orbitals, without self-consistency. Each member is in the lowest form that was found to keep its phase and its dopants' depth, and their sites in those needn't be alike. It hasn't been checked against measurements. A search with twice the effort, from another seed, found a lower form, by over 0.05 eV a cell, in 3 of 35 of the dopants' depths that keep their phase. The largest gain was 1.05 eV a cell, or 70% of their mean solution energy. A doped film often has several nearly tied forms, and which is lowest can change the vacuum's step by 1 eV, or as much as its whole size."}, {"for": ["polar orthorhombic (Pca2₁), (001), with 2 × (OH⁻ added on the polarisation's positive face and H⁺ added on its negative one)"], "about": "Single points, in VASP unless another code is named, on r²SCAN+rVV10 structures that the learned potential PET-MAD searched, at 0 K with static nuclei. One-shot HSE06 is HSE06's energy and levels on r²SCAN+rVV10's orbitals, without self-consistency. Each member is in the lowest form that was found to keep its phase and its dopants' depth, and their sites in those needn't be alike. It hasn't been checked against measurements. A search with twice the effort, from another seed, found a lower form, by over 0.05 eV a cell, in 3 of 35 of the dopants' depths that keep their phase. The largest gain was 1.05 eV a cell, or 70% of their mean solution energy. With hydrogen on the faces, the levels depend on which of several nearly tied arrangements is lowest. In 33 of our first 94 watered films with several forms, those within 0.1 eV of each other differed by over 0.5 eV in the vacuum's step, and by up to 1.9 eV, or 30% of an ionisation energy. A doped film often has several nearly tied forms, and which is lowest can change the vacuum's step by 1 eV, or as much as its whole size."}], "members": [{"member": "monoclinic (P2₁/c), (-111)", "r²SCAN+rVV10": 0.08, "r²SCAN": 0.08, "PBEsol": 0.08, "LDA": 0.08}, {"member": "monoclinic (P2₁/c), (001)", "note": "Its record lists doubts. "}, {"member": "polar orthorhombic (Pca2₁), (001), with 2 × (OH⁻ added on the polarisation's positive face and H⁺ added on its negative one)", "note": "Its record lists doubts. With the dopants in the middle, the bonds of a face's layer change by 0.50 Å, though the film passes our mark, so the values that count from it include that rearrangement. Its top is the polarisation's negative face.", "r²SCAN+rVV10": 0.91, "r²SCAN": 0.91, "PBEsol": 0.88, "LDA": 0.89}, {"member": "polar orthorhombic (Pca2₁), (100)", "note": "Its record lists doubts. With the dopants in the middle, the bonds of a face's layer change by 0.31 Å, though the film passes our mark, so the values that count from it include that rearrangement.", "r²SCAN+rVV10": 0.06, "r²SCAN": 0.06, "PBEsol": 0.05, "LDA": 0.05}, {"member": "tetragonal (P4₂/nmc), (101)", "note": "Its record lists doubts. With the dopants in the middle, the bonds of a face's layer change by 0.38 Å, though the film passes our mark, so the values that count from it include that rearrangement.", "r²SCAN+rVV10": 0.0, "r²SCAN": 0.01, "PBEsol": -0.01, "LDA": 0.0}]}]}